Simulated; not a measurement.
{"formula": "Sr2Ca8Mg", "space_group": "P4/mmm", "property": "relaxed structure and formation energy", "method": {"name": "r²SCAN", "program": "dft", "known_error": "On alloys and other crystals with few anions or none in our tests, it missed measured formation enthalpies by 0.05 eV per atom and volumes by 1.5% on average. Its competing phases and elements may have used any of our builds. Put on one zero, their energies agreed within 0.13 meV per atom in nine of ten, but about one magnetic run in fifty ended in another state."}, "notes": ["A learned potential took the relaxation's first steps, and DFT finished it. No distortion of lower symmetry was looked for, except any that an order of spins or orbitals brings, so the crystal may be unstable against one.", "The hull is built from a list of measured and predicted phases of these elements, in the same method. Most of those were relaxed by a learned potential and then loosely by DFT, which in a few left the potential's cell as it was.", "The states at the Fermi level are averaged over about 0.1 eV.", "A label such as Ca1 counts that element's sites, in the structure's order.", "The formation energy is relative to fcc Sr (ferromagnetic in r²SCAN, unlike the real metal; the moments lower that metal by about 8 meV per Sr atom), fcc Ca and hcp Mg.", "Our list of phases has no other structure of this formula, so none was compared."], "caution": "Some of these results are doubtful; see the notes after them.", "values": {"formation_energy_eV_per_atom": 0.062, "energy_above_hull_meV_per_atom": 83, "cohesive_energy_eV_per_atom": 1.93, "band_gap_eV": 0.0, "states_at_fermi_level_per_eV_per_atom": 1.2, "unenhanced_sommerfeld_coefficient_mJ_per_K2_per_mol_of_atoms": 2.83, "density_g_per_cm3": 1.74, "volume_Å3_per_atom": 45.0, "magnetic_order": "ferromagnetic", "kind_of_order_is_decided_in_this_method": false, "net_moment_μB_per_formula_unit": 0.54, "dimensions_of_bonding": 3, "is_polar": false, "nearest_neighbours_Å": {"Ca–Mg": 3.42, "Ca–Ca": 3.78, "Sr–Ca": 4.01}, "neighbours": {"Sr": "12 Ca (4 at 4.01, 4 at 4.04 and 4 at 4.06 Å) [cuboctahedron]", "Ca1": "8 Ca (4 at 3.99 and 4 at 4.04 Å) and 4 Sr at 4.06 Å [cuboctahedron]", "Ca2": "8 Ca (4 at 3.99 and 4 at 4.08 Å) and 4 Sr at 4.04 Å [cuboctahedron]", "Ca3": "2 Mg at 3.42 Å (113° apart), 7 Ca (1 at 3.78, 4 at 4.04 and 2 at 4.08 Å) and 2 Sr at 4.01 Å", "Mg": "8 Ca at 3.42 Å [cube]"}, "lowest_mixture_of_other_formulas": [{"formula": "Ca", "share_of_atoms": 0.591}, {"formula": "Sr2Ca", "space_group": "P-3m1", "share_of_atoms": 0.273, "formation_energy_eV_per_atom": -0.01, "structure_is_from": "our own calculations"}, {"formula": "CaMg2", "space_group": "P6_3/mmc", "share_of_atoms": 0.136, "formation_energy_eV_per_atom": -0.131, "structure_is_from": "the Materials Project"}], "energy_above_that_mixture_meV_per_atom": 83}, "structure": {"cell": {"a": 5.714, "c": 15.16}, "sites": [["Sr", "2g", 0, 0, 0.3097], ["Ca", "2e", 0, 0.5, 0.5], ["Ca", "2h", 0.5, 0.5, 0.3163], ["Ca", "4i", 0, 0.5, 0.1245], ["Mg", "1a", 0, 0, 0]], "relaxed_in": "r²SCAN", "before_relaxation": {"source": "a calculated one from the Alexandria database", "space_group": "P4/mmm", "cell": {"a": 5.666, "c": 15.037}, "sites": [["Sr", "2g", 0, 0, 0.3114], ["Ca", "2e", 0, 0.5, 0.5], ["Ca", "2h", 0.5, 0.5, 0.3171], ["Ca", "4i", 0, 0.5, 0.1268], ["Mg", "1a", 0, 0, 0]]}}, "notes_on_the_results": {"notes": ["The magnetic order is undecided, since a rougher run with opposed spins, which are slight within the atomic spheres, ended near or below parallel spins and wasn't followed up. DFT often gives a metal weak moments that the real one lacks, so this one's may not be real."]}, "run_times": {"relaxation_and_ground_state": ["The learned potential PET-MAD, first guess at the structure, which DFT may not use (11 atoms): 13 s on 4 vCPUs (AMD EPYC).", "r²SCAN single point, 8 runs (11 atoms): from 13 s (72 k-points, light settings) to 5.1 min (72 k-points, spin-polarised, light settings) on 4 vCPUs (Intel Xeon), summing to 11 min.", "r²SCAN single point, 2 runs (22 atoms, 36 k-points, spin-polarised, light settings): 34 to 45 s each on 16 vCPUs (Intel Xeon).", "r²SCAN relaxation, 2 runs (11 atoms, spin-polarised): 45 s (100 k-points, 4 steps) and 97 s (196 k-points, 7 steps) on 16 vCPUs (Intel Xeon).", "r²SCAN single point with band energies (11 atoms, 196 k-points, bands at 63 k-points, spin-polarised): 46 s on 16 vCPUs (Intel Xeon).", "Together these used 1.9 vCPU-hours."]}}